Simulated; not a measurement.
{"formula": "Sc4RhBi", "space_group": "P2_1/m", "property": "Bader charges", "method": {"name": "r²SCAN, with Bader's analysis of the density", "program": "our DFT code", "known_error": "In our tests on over 100 crystals, our DFT code's and VASP's mean charges of an element differed by 0.01 e in the median, and by about 0.3 e at most, in perchlorates, where our DFT code's match a calculation with all the electrons."}, "notes": ["Sites are numbered by element in the order of the structure's list, and are given only where an element's atoms differ by 0.05 e or more.", "A Bader charge is not an oxidation state: in a salt it's usually smaller, and in an alloy it also counts how the atoms share the space.", "Our own script averages the atoms' charges, and gives any maximum of the density on a bond between two like atoms of a non-metal or metalloid to those atoms.", "Electrons between the atoms, as in an electride, count as an atom's unless the density has a maximum there.", "The values leave out spin–orbit coupling.", "The remaining notes are on the crystal's structure and ground state.", "r²SCAN can give a metal moments that are too large, or that the real one lacks, and can choose the wrong order."], "caution": "The crystal's structure or ground state is in some doubt; see the notes after the results.", "structure": {"cell": {"a": 5.472, "b": 6.132, "c": 8.091, "beta": 99.7}, "sites": [["Sc", "2e", 0.127, 0.25, 0.0496], ["Sc", "2e", 0.815, 0.25, 0.66], ["Sc", "4f", 0.3406, 0.5057, 0.7575], ["Rh", "2e", 0.6296, 0.25, 0.968], ["Bi", "2e", 0.2335, 0.25, 0.4253]], "relaxed_in": "r²SCAN", "starting_structure": "a calculated one from the Alexandria database"}, "values": {"mean_charges_e": {"Sc": 1.16, "Rh": -2.72, "Bi": -1.92}, "charges_of_unlike_sites_e": {"Sc1": 1.42, "Sc2": 0.99, "Sc3": 1.12}, "mean_basin_volumes_Å3": {"Sc": 14.9, "Rh": 32.9, "Bi": 41.3}}, "ground_state": {"method": "r²SCAN", "program": "our DFT code", "energy_above_hull_meV_per_atom": 77, "magnetic_order": "ferromagnetic", "kind_of_order_is_decided_in_this_method": false}, "notes_on_the_results": {"notes": ["The remaining notes are on the crystal's structure and ground state.", "The magnetic order is undecided, since the lowest states are too close to rank with confidence."]}, "run_times": {"this_property": ["Our DFT code, r²SCAN single point with Bader charges (12 atoms, 336 k-points, spin-polarised): 64 s on 16 vCPUs (AMD EPYC)."]}}